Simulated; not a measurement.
{"formula": "LaSi2P6", "space_group": "Cmc2_1", "property": "surface energy and band edges", "of": {"face": "(0 0 1)", "terminations": ["2 P, with La at 0.22 Å beneath it as cut", "P, with P at 0.63 Å and Si2P2 at 0.81 Å beneath it as cut"]}, "method": {"name": "r²SCAN on a slab", "program": "dft"}, "notes": ["The cut parts a slightly buckled plane of atoms, and a face that ends in the whole plane can have very different values.", "The slab's two sides differ, so its energy and stress are their means, and any pair of numbers is in the order of the terminations.", "The slab is bare and stoichiometric. A learned potential (PET-OMat) chose its cut."], "caution": "Some of these results are doubtful; see the notes after them.", "structure": {"cell": {"a": 10.183, "b": 28.373, "c": 10.474}, "sites": [["La", "4a", 0, 0.0413, 0], ["La", "4a", 0, 0.234, 0.4611], ["La", "4a", 0, 0.31, 0.9804], ["La", "4a", 0, 0.4187, 0.575], ["Si", "8b", 0.1608, 0.0807, 0.3981], ["Si", "8b", 0.1707, 0.4336, 0.2164], ["Si", "8b", 0.1712, 0.1785, 0.1899], ["Si", "8b", 0.1772, 0.1649, 0.8569], ["P", "4a", 0, 0.0429, 0.2981], ["P", "4a", 0, 0.0774, 0.7182], ["P", "4a", 0, 0.1554, 0.7239], ["P", "4a", 0, 0.2267, 0.1732], ["P", "4a", 0, 0.3173, 0.6979], ["P", "4a", 0, 0.3455, 0.3666], ["P", "4a", 0, 0.4257, 0.9362], ["P", "4a", 0, 0.4683, 0.113], ["P", "8b", 0.1537, 0.0478, 0.5964], ["P", "8b", 0.1553, 0.3547, 0.223], ["P", "8b", 0.1604, 0.458, 0.8238], ["P", "8b", 0.1653, 0.2669, 0.6898], ["P", "8b", 0.1995, 0.4707, 0.4014], ["P", "8b", 0.2035, 0.156, 0.3953], ["P", "8b", 0.2053, 0.1233, 0.0386], ["P", "8b", 0.2063, 0.2415, 0.8851]], "relaxed_in": "r²SCAN", "starting_structure": "a calculated one from the Materials Project", "slab": {"atoms": 144, "thickness_A": 20.9, "surface_cell": {"a": 10.18, "b": 15.07, "gamma": 109.7}}}, "values": {"mean_surface_energy_J_per_m2": null, "ionisation_energy_eV": null, "electron_affinity_eV": null}, "ground_state": {"method": "r²SCAN", "program": "dft", "energy_above_hull_meV_per_atom": 0, "magnetic_order": "none"}, "notes_on_the_results": {"notes": ["As cut, the slab has an electric field inside, from a polar cut or from charge that passes between its sides, and it wasn't relaxed. Another termination of this face needn't have one. Such a field tilts a slab's levels, and makes its energy depend on its thickness. So its figures are unreliable, and none is given as a value.", "The cut breaks 8.3 La–P (3.07 to 3.54 Å), 2.8 Si–P (2.25 to 2.26 Å) and 2.1 P–P (2.19 to 2.21 Å) bonds per nm², for the two new faces together.", "The remaining notes are on the crystal's structure and ground state.", "At its size, the gap in r²SCAN is typically 20 to 40% too narrow, by our tests, and can be under half the real one."], "on_the_method": {"known_error": "None applies, since it gives no value."}}, "run_times": {"this_property": ["The learned potential PET-OMat, first guess at the structure, which DFT may not use (72 atoms): 11 s on 4 vCPUs (Intel Xeon).", "The learned potential PET-OMat, screening and relaxations of candidate slabs, 7 runs: from 7 s (at most 128 atoms) to 5.8 min (at most 200 atoms, 1 face) on 16 vCPUs, summing to 18 min.", "r²SCAN relaxation in a fixed cell, 2 runs (4 k-points, cell with vacuum): 41 s (72 atoms, 6 steps) and 4.5 min (144 atoms, 9 steps) on 16 vCPUs.", "r²SCAN single point (72 atoms, 9 k-points, cell with vacuum): 70 s on 4 vCPUs (Intel Xeon 6975P-C).", "r²SCAN single point (72 atoms, 3×3×3 k-mesh): 4 s on one H100 GPU.", "r²SCAN single point, 3 runs: from 51 s (72 atoms, 24 k-points) to 3.8 min (72 atoms, 180 k-points) on 16 vCPUs (AMD EPYC), summing to 6.1 min.", "r²SCAN relaxation in a fixed cell, 8 runs (cell with vacuum): from 2.2 min (144 atoms, 2 k-points, 9 steps) to 7.5 min (216 atoms, 6 k-points, 7 steps) on 16 vCPUs (AMD EPYC), summing to 34 min.", "r²SCAN relaxation in a fixed cell, 2 runs (216 atoms, cell with vacuum): 5.0 min (8 k-points, 6 steps) and 10 min (12 k-points, 9 steps) on 32 vCPUs (AMD EPYC).", "r²SCAN single point, 25 runs: from 15 s (72 atoms, 4 k-points, cell with vacuum) to 6.0 min (144 atoms, 18 k-points, cell with vacuum) on 16 vCPUs (AMD EPYC), summing to 55 min.", "r²SCAN single point, 5 runs (216 atoms, cell with vacuum): from 5.2 min to 11 min (both of those: 18 k-points) on 32 vCPUs, summing to 40 min.", "r²SCAN single point with band energies, 5 runs: from 14 s (72 atoms, 6 k-points, bands at 1 k-point) to 10 min (216 atoms, 6 k-points, bands at 14 k-points, cell with vacuum) on 16 vCPUs (AMD EPYC), summing to 21 min.", "r²SCAN single point with band energies (216 atoms, 24 k-points, bands at 14 k-points, cell with vacuum): 13 min on 32 vCPUs (AMD EPYC).", "HSE06 single point with band energies (72 atoms, 6 k-points, bands at 3 k-points): 90 s on 32 vCPUs (AMD EPYC).", "HSE06 single point, 5 runs (cell with vacuum): from 96 s (72 atoms, 4 k-points) to 15 min (144 atoms, 4 k-points) on 16 vCPUs (AMD EPYC), summing to 44 min.", "Together these used 86 vCPU-hours and 4 s of an H100.", "These runs were for 7 cuts of its faces together."]}}